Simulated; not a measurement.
{"material": "amorphous SiO₂/largely crystalline HfO₂ with an oxide layer of 75% U and 25% B", "family": "dipole layers between amorphous silica and largely crystalline hafnia", "design": {"dopant": "U", "codopant": "B", "share": 25}, "added_cations_1e14_per_cm2": {"B": 1.81, "U": 5.44}, "method": "Learned potentials made this structure. NEP89 quenched the two films, and PET-MAD relaxed them, and then, with every mass set to 25 u, melted the middle of the stack at 5000 K, held it at 3200 K for 4.5 ps, cooled it to 1400 K in 9 ps and then to 100 K, and relaxed it. r²SCAN at 500 eV (PAW, Γ point, dipole correction) then relaxed it for up to 12 steps, towards 0.12 eV/Å. Atoms tagged 0 stayed where the potentials put them, and those tagged 2 moved as one body. The undoped stacks' and crystalline oxides' values were calculated beforehand in the DFT code, with the same PAW files. A threshold shift is the vacuum step of a blank, which is the same stack with a layer of HfO₂, less this stack's.", "check_against_measurements": "This method missed its check: for six elements, differences between mean shifts were 0.32 V off, where 0.25 was allowed and predicting no change gives 0.44. That supports a large change's direction, and not its size. The other quantities are unchecked. No measured shift was compared for B. No measured shift was compared for U.", "limits": "There is no silicon channel, gate metal or fixed charge, and the layer was put at the interface by hand. The potentials have no explicit long-range electrostatics. PET-MAD's energies favour large dipoles more than r²SCAN's do, so it probably exaggerates differences between layers. The slab's free faces can set its gap. The melt's height is fixed by an assumed volume for each oxide, which the added thickness mostly repeats.", "note": "This is one small glass. Its step scatters from glass to glass by 0.6 to 1.2 V, depending on the layer, so only the mean of many is a prediction. A state's shares are as the DFT code divides it among the atoms, and another division would give other shares.", "zero_of_the_shifts": "The blank only adds HfO₂ to HfO₂, which should shift nothing, yet its vacuum step lies 0.26 ± 0.05 V from that of the stack with no layer, for an unknown cause. So the zero of these shifts is unsure by about that much, and those from the blank were mostly more negative than the measured ones.", "threshold_shift_of_all_cells_V": {"mean": -0.336, "standard_error": 0.064, "cells": 117, "mean_from_the_stack_with_no_layer": -0.076}, "r2SCAN": {"vacuum_step_hafnia_less_silica_eV": -1.4, "slab_gap_eV": 1.581, "highest_filled_state_shares": {"Si": 0.0, "O": 0.92, "Hf": 0.05, "U": 0.04, "B": 0.0}, "lowest_empty_state_shares": {"Si": 0.0, "O": 0.12, "Hf": 0.0, "U": 0.87, "B": 0.0}, "threshold_shift_V": 0.027, "largest_force_left_eV_per_angstrom": 0.177, "dopants": {"B": {"effective_coordination_number": 2.98, "oxygen_bond_angstrom": 1.366, "share_of_its_oxygens_on_Si": 0.5, "share_of_its_oxygens_on_Hf": 0.17}, "U": {"effective_coordination_number": 4.79, "oxygen_bond_angstrom": 2.048, "share_of_its_oxygens_on_Si": 0.31, "share_of_its_oxygens_on_Hf": 0.31}}, "Si_O_Si_bridges": 40, "oxygens_on_one_Si": 16, "O_O_bonds": 0}, "structure_from_the_learned_potentials": {"cell_angstrom": [10.5, 10.5, 30.0], "elements": "Si Si Si O Si O Si O O O O Si Si Si Si O O Si O Si Si O O Si O Si O O Si O O Si O Si O Si Si O Si Si Si O O O O O O O O Si O O O O Si O O O O O O O O O O O O O O O O O O Hf Hf O O O O O O O O O Hf O O O O O O O O Hf O O O Hf O Hf O O Hf O Hf Hf Hf O O O Hf O O Hf Hf O O Hf O O Hf Hf O O O Hf Hf O O Hf Hf O Hf O O O O Hf Hf O O Hf O O O U O U U B O U O B O O O O O O U O O O O O U O O O O O O", "tags": "10111100011101110101110110100110100001000111000001010100100100000101011121111211211122212221211122121122112222222211222211212111121121211212122111111111111111111111111111111", "positions_angstrom": [[2.691, 5.443, 13.829], [4.583, 10.281, 6.171], [3.952, 5.615, 11.046], [8.602, 2.599, 12.125], [0.796, 1.968, 12.288], [8.518, 4.11, 10.057], [7.96, 3.932, 8.557], [3.571, 0.845, 5.413], [2.392, 4.998, 7.675], [5.095, 1.327, 16.93], [5.913, 6.998, 9.681], [9.298, 6.94, 12.149], [2.43, 1.911, 5.93], [5.463, 10.31, 16.297], [5.238, 2.888, 10.488], [2.474, 8.977, 11.311], [4.439, 0.126, 7.774], [3.804, 1.671, 13.063], [9.932, 1.533, 7.429], [9.329, 3.884, 11.43], [7.903, 1.455, 11.194], [3.925, 2.294, 14.55], [4.771, 2.489, 8.952], [1.69, 10.106, 10.474], [5.043, 4.488, 10.607], [3.667, 1.329, 8.576], [3.106, 6.107, 9.778], [2.744, 3.464, 5.502], [8.448, 7.494, 6.728], [9.402, 7.606, 10.67], [2.805, 0.609, 9.771], [3.612, 7.319, 6.458], [1.269, 4.566, 13.964], [7.721, 10.218, 5.99], [0.664, 5.128, 5.809], [2.115, 6.365, 8.507], [6.062, 6.389, 8.197], [2.797, 2.762, 16.875], [2.249, 4.91, 6.05], [8.604, 1.15, 8.283], [9.87, 1.815, 5.826], [4.608, 2.225, 11.801], [0.642, 9.287, 9.489], [0.084, 7.395, 13.018], [9.361, 3.34, 5.488], [0.924, 1.578, 5.361], [7.606, 2.42, 8.098], [9.434, 7.773, 8.006], [8.337, 8.736, 5.687], [10.292, 7.884, 9.361], [4.711, 6.505, 7.336], [1.817, 0.872, 15.592], [7.852, 10.403, 7.602], [6.271, 0.017, 14.913], [9.651, 4.77, 6.232], [9.295, 4.494, 7.804], [0.719, 6.567, 9.232], [6.132, 10.405, 5.644], [3.072, 6.178, 5.402], [9.888, 1.645, 16.396], [4.128, 8.732, 5.872], [7.008, 7.414, 7.422], [8.808, 6.131, 5.897], [6.715, 4.896, 8.186], [2.352, 7.602, 7.468], [0.787, 0.591, 11.44], [8.712, 0.802, 5.246], [4.548, 6.855, 19.135], [2.51, 1.845, 7.557], [8.806, 0.964, 9.891], [9.299, 5.314, 12.159], [0.347, 3.266, 11.395], [8.648, 1.73, 24.68], [3.131, 6.669, 20.576], [8.168, 0.327, 20.725], [1.184, 10.417, 17.919], [6.23, 9.358, 17.378], [8.617, 3.481, 22.726], [8.968, 10.093, 14.303], [2.515, 1.87, 19.398], [0.963, 8.716, 24.754], [4.31, 8.736, 21.046], [9.848, 5.296, 21.057], [9.992, 3.101, 18.944], [4.772, 5.218, 23.21], [8.651, 8.722, 24.69], [8.615, 10.47, 22.734], [9.676, 8.595, 21.022], [5.892, 3.472, 22.914], [3.402, 1.723, 24.692], [8.62, 6.98, 22.725], [4.411, 1.671, 21.147], [0.647, 6.975, 22.925], [3.588, 3.445, 20.39], [7.464, 8.043, 15.27], [7.363, 2.068, 20.478], [3.403, 8.714, 24.68], [7.361, 6.972, 24.306], [9.932, 1.827, 21.146], [10.027, 5.226, 23.212], [5.126, 8.293, 13.821], [3.381, 4.696, 15.122], [7.356, 3.476, 24.306], [3.368, 6.952, 22.732], [8.648, 6.815, 20.517], [3.304, 0.046, 20.643], [10.028, 8.721, 23.223], [3.362, 10.475, 22.736], [3.363, 3.463, 22.727], [3.401, 5.209, 24.686], [10.028, 1.724, 23.218], [0.961, 1.724, 24.749], [0.958, 5.224, 24.744], [7.359, 10.474, 24.314], [6.022, 5.346, 19.302], [1.837, 7.816, 19.697], [0.64, 3.474, 22.928], [2.112, 10.47, 24.324], [6.212, 8.719, 24.738], [0.641, 10.471, 22.94], [8.634, 3.629, 20.519], [3.03, 0.657, 17.335], [6.206, 5.223, 24.736], [0.222, 4.154, 16.457], [8.648, 5.23, 24.677], [0.494, 1.441, 19.422], [5.556, 8.659, 19.157], [6.848, 9.459, 20.375], [10.414, 8.001, 15.365], [2.111, 6.966, 24.317], [3.21, 8.732, 13.127], [7.109, 7.162, 19.026], [4.771, 1.723, 23.216], [1.305, 9.222, 13.98], [6.209, 1.729, 24.739], [9.456, 0.121, 19.245], [9.693, 7.284, 18.698], [4.779, 8.718, 23.214], [0.304, 8.93, 19.272], [5.887, 10.473, 22.93], [2.32, 2.288, 12.746], [2.112, 3.47, 24.315], [5.893, 6.968, 22.916], [7.284, 5.286, 20.924], [4.704, 5.124, 21.047], [5.216, 3.546, 16.444], [2.265, 4.909, 20.277], [10.422, 0.02, 15.365], [6.792, 9.177, 13.366], [0.463, 8.092, 14.128], [7.531, 0.245, 12.168], [8.548, 7.63, 16.809], [8.494, 5.758, 16.418], [5.562, 7.651, 10.845], [6.695, 2.263, 10.514], [2.617, 7.004, 14.001], [7.937, 4.511, 18.752], [4.607, 6.993, 11.627], [6.163, 3.637, 14.898], [7.392, 2.705, 17.064], [8.996, 3.614, 17.025], [6.042, 8.801, 11.303], [4.81, 3.687, 18.786], [3.183, 5.022, 12.336], [1.342, 10.339, 20.51], [5.814, 5.255, 17.103], [1.854, 3.032, 15.14], [3.914, 9.812, 16.135], [4.018, 10.082, 18.829], [3.897, 0.093, 13.123], [0.212, 1.867, 13.824], [9.182, 9.41, 17.089], [7.938, 7.524, 12.765]]}, "structure_after_r2SCAN": {"cell_angstrom": [10.5, 10.5, 30.0], "elements": "Si Si Si O Si O Si O O O O Si Si Si Si O O Si O Si Si O O Si O Si O O Si O O Si O Si O Si Si O Si Si Si O O O O O O O O Si O O O O Si O O O O O O O O O O O O O O O O O O Hf Hf O O O O O O O O O Hf O O O O O O O O Hf O O O Hf O Hf O O Hf O Hf Hf Hf O O O Hf O O Hf Hf O O Hf O O Hf Hf O O O Hf Hf O O Hf Hf O Hf O O O O Hf Hf O O Hf O O O U O U U B O U O B O O O O O O U O O O O O U O O O O O O", "tags": "10111100011101110101110110100110100001000111000001010100100100000101011121111211211122212221211122121122112222222211222211212111121121211212122111111111111111111111111111111", "positions_angstrom": [[2.628, 5.49, 13.762], [4.583, 10.281, 6.171], [3.942, 5.671, 11.027], [8.592, 2.666, 12.11], [0.759, 1.982, 12.185], [8.516, 4.18, 10.047], [7.96, 3.932, 8.557], [3.571, 0.845, 5.413], [2.392, 4.998, 7.675], [5.046, 1.372, 16.763], [5.948, 7.005, 9.67], [9.298, 6.955, 12.149], [2.43, 1.911, 5.93], [5.453, 10.401, 16.103], [5.203, 2.97, 10.453], [2.438, 9.008, 11.431], [4.439, 0.126, 7.774], [3.763, 1.78, 13.026], [9.932, 1.533, 7.429], [9.338, 3.932, 11.393], [7.863, 1.576, 11.15], [3.933, 2.389, 14.51], [4.771, 2.489, 8.952], [1.714, 10.087, 10.472], [5.004, 4.56, 10.527], [3.667, 1.329, 8.576], [3.106, 6.218, 9.781], [2.744, 3.464, 5.502], [8.448, 7.494, 6.728], [9.46, 7.636, 10.69], [2.833, 0.579, 9.776], [3.612, 7.319, 6.458], [1.187, 4.627, 13.863], [7.721, 10.218, 5.99], [0.664, 5.128, 5.809], [2.115, 6.365, 8.507], [6.062, 6.389, 8.197], [2.602, 2.778, 16.776], [2.249, 4.91, 6.05], [8.604, 1.15, 8.283], [9.87, 1.815, 5.826], [4.545, 2.344, 11.761], [0.71, 9.244, 9.47], [0.011, 7.395, 13.121], [9.361, 3.34, 5.488], [0.924, 1.578, 5.361], [7.606, 2.42, 8.098], [9.434, 7.773, 8.006], [8.337, 8.736, 5.687], [10.316, 7.868, 9.343], [4.711, 6.505, 7.336], [1.791, 0.952, 15.302], [7.852, 10.403, 7.602], [6.351, 0.085, 14.772], [9.651, 4.77, 6.232], [9.295, 4.494, 7.804], [0.702, 6.524, 9.215], [6.132, 10.405, 5.644], [3.072, 6.178, 5.402], [10.069, 1.992, 16.203], [4.128, 8.732, 5.872], [7.008, 7.414, 7.422], [8.808, 6.131, 5.897], [6.715, 4.896, 8.186], [2.352, 7.602, 7.468], [0.775, 0.601, 11.364], [8.712, 0.802, 5.246], [4.48, 6.971, 18.893], [2.51, 1.845, 7.557], [8.775, 1.004, 9.902], [9.327, 5.335, 12.164], [0.334, 3.278, 11.288], [8.599, 1.874, 24.428], [3.081, 6.741, 20.354], [8.162, 0.384, 20.472], [1.118, 10.484, 17.633], [6.193, 9.421, 17.192], [8.569, 3.624, 22.473], [9.036, 10.033, 13.906], [2.436, 1.978, 19.216], [0.914, 8.86, 24.501], [4.306, 8.898, 20.799], [9.734, 5.488, 20.759], [9.921, 3.277, 18.715], [4.723, 5.362, 22.957], [8.602, 8.866, 24.437], [8.566, 10.613, 22.481], [9.685, 8.741, 20.806], [5.843, 3.615, 22.661], [3.353, 1.866, 24.439], [8.572, 7.124, 22.472], [4.394, 1.81, 20.886], [0.599, 7.118, 22.672], [3.522, 3.55, 20.13], [7.306, 8.002, 15.169], [7.34, 2.113, 20.232], [3.354, 8.857, 24.428], [7.313, 7.115, 24.054], [9.892, 1.949, 20.872], [9.979, 5.37, 22.959], [5.125, 8.433, 13.713], [3.264, 4.745, 15.081], [7.307, 3.62, 24.054], [3.32, 7.096, 22.479], [8.514, 7.006, 20.32], [3.264, 0.21, 20.399], [9.979, 8.865, 22.97], [3.313, 10.619, 22.483], [3.314, 3.606, 22.474], [3.352, 5.353, 24.434], [9.979, 1.868, 22.966], [0.912, 1.868, 24.496], [0.909, 5.368, 24.491], [7.31, 10.617, 24.062], [5.91, 5.426, 19.009], [1.827, 7.894, 19.437], [0.591, 3.618, 22.675], [2.064, 10.613, 24.071], [6.163, 8.863, 24.485], [0.592, 10.615, 22.688], [8.546, 3.729, 20.297], [2.987, 0.682, 17.041], [6.158, 5.366, 24.483], [0.259, 4.429, 16.354], [8.599, 5.374, 24.424], [0.418, 1.586, 19.139], [5.478, 8.746, 18.986], [6.953, 9.368, 20.155], [10.229, 8.086, 15.43], [2.062, 7.109, 24.064], [3.126, 8.883, 13.274], [7.031, 7.214, 18.697], [4.722, 1.867, 22.963], [1.213, 9.222, 14.085], [6.16, 1.872, 24.486], [9.424, 0.221, 18.959], [9.526, 7.622, 18.412], [4.73, 8.861, 22.961], [0.353, 9.072, 19.113], [5.838, 10.616, 22.677], [2.241, 2.324, 12.757], [2.063, 3.614, 24.062], [5.845, 7.112, 22.663], [7.214, 5.409, 20.615], [4.651, 5.236, 20.779], [5.166, 3.666, 16.084], [2.196, 5.022, 20.056], [10.232, 0.149, 15.24], [6.787, 9.247, 13.185], [0.328, 8.139, 14.204], [7.333, 0.412, 12.098], [8.328, 7.852, 16.702], [8.525, 5.914, 16.294], [5.581, 7.64, 10.816], [6.687, 2.432, 10.5], [2.632, 7.046, 13.946], [7.748, 4.428, 18.477], [4.678, 6.988, 11.628], [5.953, 4.018, 14.494], [7.382, 2.92, 16.411], [8.967, 3.875, 16.828], [6.059, 8.835, 11.213], [4.701, 3.799, 18.503], [3.142, 5.056, 12.287], [1.299, 10.488, 20.263], [5.78, 5.339, 16.832], [1.632, 3.093, 15.108], [3.916, 9.856, 15.824], [3.937, 10.144, 18.58], [3.883, 0.204, 13.039], [0.056, 1.879, 13.671], [8.881, 9.907, 16.571], [7.905, 7.537, 12.705]]}, "run_times": ["melt and quench of 2 cells with the learned potential PET-MAD, 64 runs (173 atoms): 2,401 to 6,276 s each on 4 vCPUs (AMD EPYC, Intel Xeon).", "r²SCAN relaxation, 126 runs (173 atoms): 574 to 7,458 s each on 16 vCPUs (AMD EPYC, Intel Xeon).", "HSE06 single point, 4 runs (173 atoms): 693 to 2,666 s each on 16 vCPUs (AMD EPYC, Intel Xeon)."]}